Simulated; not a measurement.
{"formula": "BaCr2P2", "space_group": "I4/mmm", "property": "magnetocrystalline anisotropy and orbital moments", "method": {"name": "r²SCAN with spin–orbit coupling, in the projected form, by second variation, summed by tetrahedra", "program": "dft", "known_error": "On 20 ferromagnetic metals in our tests, given their measured structures and orders, it had the measured easy direction for 16 and the anisotropy constant within a factor of two for 10, but another order can reverse its sign. r²SCAN has no unique form for spins that can tilt. On 60 random magnets with small cells, in the DFT code but with smearing, older PAW data and coarser k-meshes, the spin–orbit part in its multicollinear form, which we trust less, differed from the projected form's by a median of 21%, and had the other sign for 6. In the projected form, second variation came within 10% of self-consistent runs for 56 of the 58 of those that had both."}, "notes": ["In the calculated order, spins are opposed in all of the Cr–Cr pairs at 2.85 Å and in none at 4.02 Å. The real crystal's pattern can be another.", "The anisotropy is for 0 K, and includes the dipolar energy. We haven't tested the orbital moments against measurements.", "The remaining notes are on the crystal's structure and ground state.", "r²SCAN can give a metal moments that are too large, or that the real one lacks, and can choose the wrong order.", "r²SCAN's large moments on Cr made several metals' volumes over 5% too large in our tests."], "structure": {"cell": {"a": 4.024, "c": 12.7}, "sites": [["Ba", "2a", 0, 0, 0], ["Cr", "4d", 0, 0.5, 0.25], ["P", "4e", 0, 0, 0.3529]], "relaxed_in": "r²SCAN", "starting_structure": "a calculated one, made by putting other elements into a structure from the Materials Project or the Crystallography Open Database and relaxing it with the learned potential PET-OMat"}, "values": {"anisotropy_constant_MJ_per_m3": 0.31, "anisotropy_energy_meV_per_magnetic_atom": 0.1, "easy_axis": "c", "direction_is_clear_of_the_k_point_error": true, "orbital_moments_μB": {"spins along c": {"Cr": -0.016}, "spins along a": {"Cr": -0.016}}}, "ground_state": {"method": "r²SCAN", "program": "dft", "energy_above_hull_meV_per_atom": 0, "magnetic_order": "antiferromagnetic"}, "notes_on_the_results": {"notes": ["Spin–orbit coupling is added to the collinear state by second variation. In r²SCAN the spin moments within atomic spheres are Cr ±2.80 μB.", "The easy axis is c. Spins at right angles to it, along a, cost 0.101 meV per magnetic atom more, so K = 0.314 MJ/m³, to within about 0.010 from the k-points and how they are summed.", "In meV per magnetic atom, the energy along a less that along c is made of +0.059 from spin–orbit coupling in second variation with smearing, −0.001 from removing the smearing and +0.042 from the dipolar fields between the atoms (without a sample's shape). Half the change in each element's spin–orbit energy is Ba +0.004, Cr +0.043, P +0.012. That splits what two elements cause together equally between them, and would add up to the first part if second order were exact.", "Orbital moments are means over a site's atoms, projected on orthogonalised (Löwdin) atomic orbitals, in second variation, and positive where parallel to the atom's spin.", "The dipolar part is summed over the spin density of the run without spin–orbit coupling. It leaves out each atom's field on itself, taking an atom to be all the points that lie nearest to it. With touching spheres as the atoms, it would be +0.047 meV per magnetic atom, in place of +0.042.", "In its projected form, r²SCAN sees the spin density only along the direction that is being tested, so a tilt of the spins away from that direction has no exchange field.", "The finest k-mesh has 1,944 points. The directions' energies are summed on it by tetrahedra, which have no smearing but converge more slowly with the k-mesh. The density, the spin and orbital moments and the elements' shares have a Gaussian smearing of 0.1 eV. The PAW data and the cutoff, of 528 eV, are the defaults of the DFT code."]}, "run_times": {"this_property": ["r²SCAN single point (10 atoms, 243 k-points, spin-polarised): 14 s on 4 vCPUs (Intel Xeon).", "NumPy and SciPy, dipolar sum over the spin density: 5 s on 4 vCPUs (Intel Xeon).", "r²SCAN single point with force-theorem magnetic anisotropy, continued from the converged state (10 atoms, 243 k-points, 1,944-point k-mesh for the non-self-consistent bands, spin-polarised): 4.3 min on 4 vCPUs (Intel Xeon).", "Together these used 18 vCPU-minutes."]}}